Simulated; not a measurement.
{"formula": "Ca2MnTaO6", "space_group": "P-1", "property": "relaxed structure and formation energy", "method": {"name": "r²SCAN+U (U = 1.7 eV on Mn)", "program": "dft", "known_error": "On oxides and halides with a U in our tests, it missed measured formation enthalpies by 0.03 eV per atom and volumes by 1% on average. Its competing phases and elements may have used any of our builds. Put on one zero, their energies agreed within 0.13 meV per atom in nine of ten, but about one magnetic run in fifty ended in another state."}, "notes": ["A learned potential took the relaxation's first steps, and DFT finished it. No distortion of lower symmetry was looked for, except any that an order of spins or orbitals brings, so the crystal may be unstable against one.", "The values with spin–orbit coupling rest on a further run, with no atom moved and the spins started along c. All the others leave it out.", "The hull is built from a list of measured and predicted phases of these elements, in the same method. Most of those were relaxed by a learned potential and then loosely by DFT, which in a few left the potential's cell as it was.", "The energies of the metals with a U, and of O₂, F₂ and Cl₂, each have a shift that is fitted to measured formation enthalpies.", "A label such as O1 counts that element's sites, in the structure's order.", "The formation energy is relative to fcc Ca, Mn's fitted energy, bcc Ta and O₂'s fitted energy.", "Its gap is called direct or indirect in the zone of the magnetic cell, which is 4 times as large as the crystal's primitive cell and folds its bands.", "In our tests on oxides, the gap in r²SCAN with a U missed measured ones by 0.5 eV on average, and was about as often too wide as too narrow.", "r²SCAN+U can choose the wrong magnetic order, or give one to a crystal that really has none."], "caution": "Some of these results are doubtful; see the notes after them.", "values": {"formation_energy_eV_per_atom": -3.073, "energy_above_hull_meV_per_atom": 20, "band_gap_eV": 1.28, "gap_is_direct": false, "least_direct_gap_eV": 1.45, "density_g_per_cm3": 5.8, "volume_Å3_per_atom": 11.79, "magnetic_order": "antiferromagnetic", "kind_of_order_is_decided_in_this_method": true, "net_moment_μB_per_formula_unit": 0.0, "formation_energy_with_spin_orbit_eV_per_atom": -3.072, "band_gap_with_spin_orbit_eV": 1.28, "dimensions_of_bonding": 3, "is_polar": false, "nearest_neighbours_Å": {"Mn–O": 1.9, "Ta–O": 1.96, "Ca–O": 2.34}, "neighbours": {"Ca": "11 O at 2.34 to 3.18 Å [1 more O at 3.24 Å]", "Mn": "6 O (2 at 1.90, 2 at 1.95 and 2 at 2.21 Å) [MnO₆ octahedron, uneven bonds]", "Ta": "6 O (2 at 1.96, 2 at 1.98 and 2 at 2.00 Å) [TaO₆ octahedron]", "O1": "1 Mn at 1.95 Å, 1 Ta at 2.00 Å (Mn–O–Ta 148°) and 3 Ca (1 at 2.34, 1 at 2.70 and 1 at 3.03 Å)", "O2": "1 Mn at 1.90 Å, 1 Ta at 1.98 Å (Mn–O–Ta 157°) and 2 Ca at 2.44 and 2.46 Å", "O3": "1 Ta at 1.96 Å, 1 Mn at 2.21 Å and 4 Ca (2 at 2.40 to 2.41 and 2 at 3.00 to 3.02 Å)"}, "shortest_distances_of_other_pairs_Å": {"Ca–Ta": 3.29, "Ca–Mn": 3.3, "Ca–Ca": 3.79, "Mn–Ta": 3.79}, "lowest_mixture_of_other_formulas": [{"formula": "Ca4Ta2O9", "space_group": "P2_1/c", "share_of_atoms": 0.375, "formation_energy_eV_per_atom": -3.431, "structure_is_from": "the Materials Project"}, {"formula": "CaMn2O4", "space_group": "Pbcm", "share_of_atoms": 0.35, "formation_energy_eV_per_atom": -2.469}, {"formula": "Ca2Ta2O7", "space_group": "P2_1", "share_of_atoms": 0.275, "formation_energy_eV_per_atom": -3.422, "structure_is_by_analogy": true}], "energy_above_that_mixture_meV_per_atom": 19}, "measured": ["Measured on CaMn0.5Ta0.5O3 (alloy, orthorhombic perovskite, Pnma): density 5.811 g/cm³ (X-ray density)."], "structure": {"cell": {"a": 5.353, "b": 5.389, "c": 5.548, "alpha": 118.53, "beta": 118.52, "gamma": 90.17}, "sites": [["Ca", "2i", 0.266, 0.7627, 0.5286], ["Mn", "1a", 0, 0, 0], ["Ta", "1e", 0.5, 0.5, 0], ["O", "2i", 0.1505, 0.2375, 0.8936], ["O", "2i", 0.2996, 0.8091, 0.0069], ["O", "2i", 0.3185, 0.3215, 0.5297]], "relaxed_in": "r²SCAN+U (U = 1.7 eV on Mn)", "before_relaxation": {"source": "a calculated one from the Alexandria database", "space_group": "P-1", "cell": {"a": 5.422, "b": 5.452, "c": 5.608, "alpha": 118.51, "beta": 118.73, "gamma": 90.12}, "sites": [["Ca", "2i", 0.2681, 0.7623, 0.5299], ["Mn", "1a", 0, 0, 0], ["Ta", "1e", 0.5, 0.5, 0], ["O", "2i", 0.1492, 0.2384, 0.8907], ["O", "2i", 0.3008, 0.8085, 0.0046], ["O", "2i", 0.3211, 0.3219, 0.5299]]}}, "notes_on_the_results": {"notes": ["Through its 11 O, Ca shares faces with 4 Ca, 3 Mn and 3 Ta, edges with 2 Ca, 1 Mn and 1 Ta, and corners with 10 Ca. Through its 6 O, Mn shares faces with 6 Ca, edges with 2 Ca, and corners with 6 Ta. Through its 6 O, Ta shares faces with 6 Ca, edges with 2 Ca, and corners with 6 Mn.", "The crystal lies 20 meV per atom above another structure of this formula, one built by analogy with a form of Ca₂CrTaO₆, in space group P-1 too but with its atoms arranged differently. That structure has a formation energy of −3.093 eV per atom and 11.7 Å³ per atom, and is listed with 20 atoms in its primitive cell. On its own mesh of k-points, that structure's gap is 1.1 eV in r²SCAN+U (a full calculation may find another magnetic order, and a gap that differs by about 1 eV).", "Another structure of this formula, one from the Materials Project in space group P2_1/m, lies 7 meV per atom below the crystal.", "Occupations of the d shells' natural orbitals, out of 1 for each spin, with U = 1.7 eV on Mn: Mn, majority 1.00, 0.99 × 2, 0.98, 0.42 and minority 0.25, 0.15, 0.09, 0.07 × 2.", "The electrons with a U may settle in several states, and this is the lowest that a search found in this cell.", "The search for the ground state also went on from the structure and moments of another calculation of this crystal, which had ended lower than its usual starts, and whose times aren't counted here."]}, "run_times": {"relaxation_and_ground_state": ["The learned potential PET-OMat, first guess at the structure, which DFT may not use (10 atoms): 9 s on 4 vCPUs (Intel Xeon).", "r²SCAN+U single point, 4 runs (spin-polarised): from 13 s (20 atoms, 24 k-points, light settings) to 18 s (10 atoms, 80 k-points) on 4 vCPUs (AMD EPYC), summing to 64 s.", "r²SCAN+U single point, 18 runs (spin-polarised): from 9 s (10 atoms, 192 k-points, light settings) to 32 s (20 atoms, 196 k-points) on 16 vCPUs (AMD EPYC), summing to 4.5 min.", "r²SCAN+U search for the lowest filling of the orbitals, 2 runs (spin-polarised, light settings): 9 s (20 atoms, 12 k-points) and 10 s (10 atoms, 3×3×3 k-mesh) on 4 vCPUs (AMD EPYC).", "r²SCAN+U search for the lowest filling of the orbitals (40 atoms, 8 k-points, spin-polarised, light settings): 15 s on 16 vCPUs (Intel Xeon).", "r²SCAN+U relaxation (10 atoms, 180 k-points, spin-polarised, 6 steps): 21 s on 16 vCPUs (AMD EPYC).", "r²SCAN+U single point, 5 runs (40 atoms, spin-polarised): from 11 s (12 k-points, light settings) to 3.0 min (96 k-points) on 16 vCPUs (Intel Xeon), summing to 5.5 min.", "r²SCAN+U relaxation, 3 runs (40 atoms, spin-polarised): from 44 s (3×3×3 k-mesh, 5 steps) to 3.1 min (48 k-points, 4 steps) on 16 vCPUs (Intel Xeon), summing to 4.9 min.", "r²SCAN+U single point with band energies, 4 runs (40 atoms, spin-polarised): from 35 s (18 k-points, bands at 15 k-points) to 6.8 min (96 k-points, bands at 125 k-points) on 16 vCPUs (Intel Xeon), summing to 10 min.", "r²SCAN+U+SOC single point with band energies (40 atoms, 18 k-points, bands at 15 k-points): 8.4 min on 16 vCPUs (Intel Xeon).", "Together these used 9.2 vCPU-hours."]}}